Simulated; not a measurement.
{"formula": "Cs6HI3Cl2", "space_group": "C2/m", "property": "orbital make-up of the electronic states", "method": {"name": "r²SCAN+rVV10, with Löwdin's projections of the states", "program": "our DFT code", "known_error": "In our tests on 61 crystals, our DFT code and VASP agreed within 0.05 eV on a centre and 1 point on a share nine times in ten, but another choice of orbitals often changes a share by 10 to 60% of itself, and typically moves a centre by 0.1 eV, or by 0.3 for an early metal's d and 0.7 for a metal's p."}, "notes": ["Our DFT code projects the states on free atoms' orbitals, made orthogonal by Löwdin's method, and our own script averages over energy, so counts and shares are approximate.", "A shell's centre is the mean energy of the middle 80% of its filled states, over all its element's atoms, and its marks are the means around their 10% and 90% points. Its count includes its share of the bonds, so a formally empty shell has one too.", "Energies are from the valence-band top, and states are counted down to −12 eV, or −17 for Cs 5p, I 5p and Cl 3p. A shell may have gaps between its marks, so its centre is a mean and needn't be a level. Weight in a distant band can pull a mark far out, and the centre too.", "The shares of the highest filled and the lowest empty state are means over any states that are degenerate with them. Those within 0.3 eV can differ, since a flatter band nearby can outweigh that state.", "The empty d shell of Cs isn't projected on, so the other atoms' shares take in part of that weight.", "These states are calculated without spin–orbit coupling, which would split Cs 5p and I 5p.", "The remaining notes are on the crystal's structure and ground state.", "The gap in r²SCAN+rVV10 is typically 20 to 30% too narrow, by our tests."], "caution": "Some of these results are doubtful; see the notes after them.", "values": {"filled_shells": {"Cs 5p": {"electrons_per_atom": 6.0, "centre_eV": -7.99, "lower_mark_eV": -8.2, "upper_mark_eV": -7.9}, "H 1s": {"electrons_per_atom": 1.6, "centre_eV": -0.03, "lower_mark_eV": -0.1, "upper_mark_eV": 0.0}, "I 5p": {"electrons_per_atom": 5.7, "centre_eV": -1.44, "lower_mark_eV": -1.7, "upper_mark_eV": -1.2}, "Cl 3p": {"electrons_per_atom": 5.8, "centre_eV": -2.43, "lower_mark_eV": -2.5, "upper_mark_eV": -2.3}}, "shares_within_0.3_eV_of_the_valence_band_top_percent": {"H 1s": 78, "I 5p": 3, "the rest": 18}, "shares_within_0.3_eV_of_the_conduction_band_bottom_percent": {"H 1s": 2, "the rest": 98}, "shares_of_the_highest_filled_state_percent": {"H 1s": 81, "I 5p": 5, "the rest": 14}, "shares_of_the_lowest_empty_state_percent": {"the rest": 100}}, "structure": {"cell": {"a": 8.808, "b": 15.23, "c": 8.85, "beta": 109.4}, "sites": [["Cs", "4i", 0.2492, 0, 0.7827], ["Cs", "8j", 0.2303, 0.1604, 0.2107], ["H", "2a", 0, 0, 0], ["I", "2d", 0, 0.5, 0.5], ["I", "4h", 0, 0.1728, 0.5], ["Cl", "4g", 0, 0.3347, 0]], "relaxed_in": "r²SCAN+rVV10", "starting_structure": "a calculated one from the Alexandria database"}, "ground_state": {"method": "r²SCAN+rVV10", "program": "our DFT code", "energy_above_hull_meV_per_atom": 53, "magnetic_order": "none"}, "notes_on_the_results": {"notes": ["The highest energy at which Cs 5p holds most of the states is −7.75 eV, and the next band begins 5.20 eV above that.", "The rest of the states lies in shells that aren't named, such as most elements' outer s, or in no orbital, as between the atoms. At the conduction-band bottom it is so large that the named shells are a poor description. Most metals' empty p shells aren't projected on, so their neighbours' counts and shares take in part of that weight."]}, "run_times": {"this_property": ["Our DFT code, r²SCAN+rVV10 single point with density of states (12 atoms, 48 k-points, 448-point k-mesh for the density of states): 44 s on 16 vCPUs (Intel Xeon)."]}}